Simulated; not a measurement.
{"formula": "C8H14ClGaN6S2", "space_group": "P-1", "property": "point defect", "of": {"defect": "N vacancy", "site": ["N", "2i", 0.1962, 0.9326, 0.913]}, "method": {"name": "HSE06 supercell at one k-point, with the atoms held where r²SCAN+rVV10 left them after a search in PBEsol, and corrected for its size", "program": "VASP 6.6.1, with our DFT code for the band gap and the permittivities, and pydefect 0.10.1 for the correction", "known_error": "Seven anion vacancies' levels were 0.5 eV from measured ones on average."}, "notes": ["Only the nearest neighbours are listed, so longer bonds may be left out."], "caution": "Some of these results are doubtful; see the notes after them.", "values": {"host_band_gap_eV": 2.27, "stable_charges": [1, 0], "transition_levels": [{"charges": "+1/0", "above_valence_band_eV": 0.61, "below_conduction_band_eV": 1.66}]}, "structure": {"cell": {"a": 7.432, "b": 8.3, "c": 12.78, "alpha": 71.93, "beta": 87.4, "gamma": 63.33}, "sites": [["Ga", "2i", 0.0586, 0.1718, 0.1995], ["C", "2i", 0.0292, 0.8267, 0.2345], ["C", "2i", 0.0585, 0.3017, 0.7665], ["C", "2i", 0.2068, 0.7694, 0.3089], ["C", "2i", 0.2396, 0.7585, 0.9803], ["C", "2i", 0.237, 0.1644, 0.5373], ["C", "2i", 0.3285, 0.5693, 0.3809], ["C", "2i", 0.4687, 0.0165, 0.3213], ["C", "2i", 0.4913, 0.7768, 0.0878], ["N", "2i", 0.0433, 1.0002, 0.8347], ["N", "2i", 0.1962, 0.9326, 0.913], ["N", "2i", 0.2557, 0.9044, 0.3017], ["N", "2i", 0.3672, 0.9997, 0.6288], ["N", "2i", 0.3829, 0.6809, 0.0655], ["N", "2i", 0.4246, 0.8716, 0.357], ["H", "2i", 0.0151, 0.561, 0.2983], ["H", "2i", 0.0483, 0.325, 0.8468], ["H", "2i", 0.123, 0.1344, 0.509], ["H", "2i", 0.1629, 0.2917, 0.5626], ["H", "2i", 0.2199, 0.2324, 0.7572], ["H", "2i", 0.2653, 0.5416, 0.4598], ["H", "2i", 0.3238, 0.1934, 0.4693], ["H", "2i", 0.3288, 0.8921, 0.6574], ["H", "2i", 0.3307, 0.4693, 0.3414], ["H", "2i", 0.3847, 0.9179, 0.0907], ["H", "2i", 0.4176, 0.3101, 0.8326], ["H", "2i", 0.4258, 0.5439, 0.1117], ["H", "2i", 0.41, 0.2062, 0.9762], ["H", "2i", 0.4825, 0.543, 0.399], ["S", "2i", 0.1228, 0.6208, 0.97], ["S", "2i", 0.3332, 0.229, 0.2114], ["Cl", "2i", 0.1532, 0.7201, 0.6782]], "relaxed_in": "r²SCAN+rVV10", "starting_structure": "a measured one from the Crystallography Open Database"}, "ground_state": {"method": "r²SCAN+rVV10", "program": "our DFT code", "energy_above_hull_meV_per_atom": 221, "magnetic_order": "none"}, "notes_on_the_results": {"notes": ["Charges from +3 to −1 were calculated, in a supercell of 192 atoms whose images lie 13.2 Å apart. There, at one mean-value k-point, away from Γ, VASP relaxed 16 defect structures with PBEsol, and then, with r²SCAN+rVV10, the best at each charge that the defect held. A relaxation stops, often at its first step in the second functional, once it is predicted to gain under 4 meV more in the first or 8 meV in the second, and that gain is counted. One that runs out of steps may have up to 50 meV left. The size correction (after Kumagai and Oba) uses a static permittivity of 3.3 to 5.5 by axis. Of two sites it is on the one that is lowest at a charge of +1, by 0.61 eV in PBEsol. Its other charges were started only there, and on another site its levels may differ. Of the six sites that N has, only three were calculated.", "VASP then ran HSE06 on two of the defect's structures and on the perfect cell, with the atoms held. Those are the states that were stable in r²SCAN or might become so, and the hybrid hasn't tested any other charge. The valence-band top is the perfect cell's highest level, moved by r²SCAN's step from its k-point to the true top, and the gap of 2.3 eV is HSE06's by our DFT code.", "As the Fermi level rises through the gap, the defect's charge goes from +1 to 0. (+1/0) lies 0.61 eV above the valence-band top and 1.66 eV below the conduction-band bottom. No negative state was found to be stable in the gap.", "Counting from the valence-band top, the study from r²SCAN+rVV10's energies, in the same gap, has (+1/0) at 0.64 eV.", "At a charge of +1, one H atom nearby moves 1.3 Å towards the site, and then has 1 C at 1.09 Å, while 4 other H atoms move 0.7 to 1.3 Å, and one C and one N have formed a bond of 1.37 Å. At a charge of 0, with one unpaired electron and 55% of the atoms' spin on one C and one N, one H atom nearby moves 1.4 Å towards the site, and then has 1 C at 1.09 Å, while 3 other H atoms move 0.9 to 1.3 Å, and one C and one N have formed a bond of 1.33 Å.", "At a charge of 0, HSE06 leaves a force of 0.8 eV/Å, net of any in the perfect cell, on an atom, so that state might gain up to some tenths of an eV by relaxing.", "It didn't settle on every site, so a lower one may have been missed.", "The remaining notes are on the crystal's structure and ground state.", "Its volume ends 5% smaller than in the measured structure from which it began. The calculation leaves out thermal and zero-point expansion.", "In our tests on crystals of molecules, so narrow a gap in r²SCAN+rVV10 was typically 25 to 40% narrower than HSE06's, which may itself be too narrow."]}, "run_times": {"this_property": ["Our DFT code, r²SCAN single point, 2 runs (64 atoms): 10 s (18 k-points) and 33 s (75 k-points) on 16 vCPUs (Intel Xeon).", "Our DFT code, r²SCAN single point with band energies, 3 runs (64 atoms): from 30 s (18 k-points, bands at 38 k-points) to 63 s (18 k-points, bands at 95 k-points) on 16 vCPUs (Intel Xeon), summing to 2.2 min.", "Our DFT code, HSE06 single point with band energies (64 atoms, 18 k-points, bands at 2 k-points): 6.1 min on 32 vCPUs (Intel Xeon).", "Our DFT code, r²SCAN DFPT Γ-point phonons, permittivity and Born charges with their ground state (64 atoms, 24 k-points, further k-points of its own for the field's response): 3.7 min on 16 vCPUs (AMD EPYC).", "pydefect, finite-size charge corrections, 15 runs: 2 to 3 s each on 4 vCPUs (AMD EPYC), summing to 34 s.", "Its runs, timed or not, include those on the perfect crystal, and the semilocal search for the defect's structures."]}}